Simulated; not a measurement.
{"formula": "BaSnO3", "space_group": "Pm-3m", "property": "Seebeck coefficient against doping and temperature", "of": {"carriers": "electrons"}, "method": {"name": "Boltzmann equation at a constant relaxation time, on r²SCAN's bands with spin–orbit coupling", "program": "The DFT code and BoltzTraP2 26.3.1", "known_error": "In our only tests with gaps over 1 eV in r²SCAN, on three oxides and TiCoSb, whose gaps reach 2.2 eV, it fell short of all 14 measured coefficients, typically by a third."}, "notes": ["BoltzTraP2 interpolated the bands from 116 k-points that symmetry leaves distinct, and misses further points near the edges by about 1 meV.", "Each mass is that of one parabolic band with as many electrons and the same conductivity or Seebeck coefficient.", "While one sign of carrier conducts, the coefficient depends on how the relaxation time changes with energy, and not on its length. The second set of values has scattering in proportion to the density of states, which in doped crystals missed measurements by more, nearly always falling short, and sometimes had the wrong sign.", "The highest power factor is sought among the dopings of 10¹⁷ to 10²¹ per cm³ that give the coefficient the carriers' own sign, and leave the Fermi level within 0.5 eV of the gap.", "Doping only moves the Fermi level in the static crystal's bands, which is crude at 10²¹ per cm³. Phonon drag and polarons are left out, and whether the crystal can be so doped or so heated isn't calculated.", "The remaining notes are on the crystal's structure and ground state.", "The gap of an oxide of Zn, Cd, In or tetravalent Sn in r²SCAN is often half the real one."], "caution": "Some of these results are doubtful; see the notes after them.", "values": {"net_doping_per_cm3": [1e+18, 1e+19, 1e+20, 1e+21], "seebeck_coefficient_microvolt_per_K": {"300 K": [-286, -115, -30, null], "600 K": [-375, -188, -59, null], "900 K": [-430, -238, -86, null]}, "seebeck_coefficient_with_scattering_by_density_of_states_microvolt_per_K": {"300 K": [-237, -81, -15, null], "600 K": [-325, -143, -31, null], "900 K": [-377, -188, -49, null]}, "conductivity_over_relaxation_time_1e18_per_ohm_m_s": {"300 K": [0.14, 1.4, 12, null], "600 K": [0.13, 1.3, 12, null], "900 K": [0.13, 1.3, 11, null]}, "undoped_seebeck_coefficient_microvolt_per_K": {"900 K": -685}, "undoped_seebeck_coefficient_with_scattering_by_density_of_states_microvolt_per_K": {"900 K": -810}, "undoped_conductivity_over_relaxation_time_1e18_per_ohm_m_s": {"900 K": 0.0009}, "undoped_carriers_of_each_sign_per_cm3": {"900 K": 6400000000000000.0}, "fermi_level_above_the_conduction_band_bottom_eV": {"300 K": [-0.02, 0.08, 0.36, null], "600 K": [-0.09, 0.05, 0.35, null], "900 K": [-0.19, 0.01, 0.34, null]}, "conductivity_mass_in_electron_masses": {"300 K": [0.2, 0.21, 0.24, null], "600 K": [0.21, 0.21, 0.24, null], "900 K": [0.22, 0.22, 0.25, null]}, "seebeck_mass_in_electron_masses": {"300 K": [0.2, 0.2, 0.21, null], "600 K": [0.2, 0.2, 0.21, null], "900 K": [0.2, 0.2, 0.22, null]}, "highest_power_factor_over_relaxation_time_1e10_W_per_m_K2_s": {"300 K": 1.8, "600 K": 5.0, "900 K": 9.1}, "doping_at_that_power_factor_per_cm3": {"300 K": 7e+18, "600 K": 2e+19, "900 K": 4e+19}, "seebeck_coefficient_at_that_power_factor_microvolt_per_K": {"300 K": -134, "600 K": -134, "900 K": -132}, "gap_of_these_bands_eV": 1.57}, "structure": {"cell": {"a": 4.131}, "sites": [["Ba", "1a", 0, 0, 0], ["Sn", "1b", 0.5, 0.5, 0.5], ["O", "3c", 0, 0.5, 0.5]], "relaxed_in": "r²SCAN", "starting_structure": "a calculated one from the Open Quantum Materials Database"}, "ground_state": {"method": "r²SCAN", "program": "dft", "energy_above_hull_meV_per_atom": 0, "magnetic_order": "none"}, "notes_on_the_results": {"notes": ["The bands have a gap of 1.57 eV, against a gap of 1.56 eV without spin–orbit coupling.", "Within 0.3 eV of their bottom, the conduction bands have minima at Γ (one valley).", "The undoped values hang on the gap, and the coefficient above all on the assumption that electrons and holes have the same relaxation time. At 900 K they hold only for a perfect crystal, since a real one's defects can outnumber so few carriers. At 900 K the coefficient can be tens of μV/K off, since the sums count no state over 18 kT from the Fermi level. At 300 and 600 K the gap is too wide for the sums to give them.", "A null Seebeck coefficient at one doping is where the Fermi level would lie over 0.5 eV beyond the gap, which wasn't calculated.", "The remaining notes are on the crystal's structure and ground state.", "The crystal's relaxation began in space group Pnma with 20 atoms in the primitive cell, and ended within 0.03 Å of the higher symmetry of space group Pm-3m."]}, "run_times": {"this_property": ["r²SCAN+SOC single point with band energies, 2 runs (5 atoms, 128 k-points): 7 s (bands at 8 k-points) and 13 s (bands at 35 k-points) on 4 vCPUs (AMD EPYC).", "r²SCAN+SOC single point with band energies (5 atoms, 128 k-points, bands at 113 k-points): 10 s on 16 vCPUs (AMD EPYC).", "BoltzTraP2, band interpolation and Boltzmann transport (5 atoms, 7 bands, 116 irreducible k-points): 6 s on 4 vCPUs (AMD EPYC).", "BoltzTraP2, band interpolation and search for valleys (5 atoms, 7 bands, 116 irreducible k-points): 3 s on 4 vCPUs (AMD EPYC).", "Together these used 4.6 vCPU-minutes."]}}